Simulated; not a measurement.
{"formula": "Sc2Pd9Au", "space_group": "P4/mmm", "property": "relaxed structure and formation energy", "method": {"name": "r²SCAN", "program": "dft", "known_error": "On alloys and other crystals with few anions or none in our tests, it missed measured formation enthalpies by 0.05 eV per atom and volumes by 1.5% on average. Its competing phases and elements may have used any of our builds. Put on one zero, their energies agreed within 0.13 meV per atom in nine of ten, but about one magnetic run in fifty ended in another state."}, "notes": ["A learned potential took the relaxation's first steps, and DFT finished it. No distortion of lower symmetry was looked for, except any that an order of spins or orbitals brings, so the crystal may be unstable against one.", "The values with spin–orbit coupling rest on a further run, with no atom moved. All the others leave it out.", "The hull is built from a list of measured and predicted phases of these elements, in the same method. Most of those were relaxed by a learned potential and then loosely by DFT, which in a few left the potential's cell as it was.", "In our tests the cohesive energies of 22 transition metals missed by 0.4 eV per atom on average, and a compound carries its elements' errors in proportion.", "The states at the Fermi level are averaged over about 0.1 eV.", "A label such as Pd1 counts that element's sites, in the structure's order.", "The formation energy is relative to hcp Sc (ferromagnetic in r²SCAN, unlike the real metal; the moments lower that metal by about 40 meV per Sc atom), fcc Pd (ferromagnetic in r²SCAN, unlike the real metal; the moments lower that metal by about 10 meV per Pd atom) and fcc Au.", "Our list of phases has no other structure of this formula, so none was compared."], "structure": {"cell": {"a": 3.956, "c": 12.002}, "sites": [["Sc", "2g", 0, 0, 0.3316], ["Pd", "1c", 0.5, 0.5, 0], ["Pd", "2e", 0, 0.5, 0.5], ["Pd", "2h", 0.5, 0.5, 0.3354], ["Pd", "4i", 0, 0.5, 0.1693], ["Au", "1a", 0, 0, 0]], "relaxed_in": "r²SCAN", "before_relaxation": {"source": "a calculated one from the Alexandria database", "space_group": "P4/mmm", "cell": {"a": 3.99, "c": 12.135}, "sites": [["Sc", "2g", 0, 0, 0.3317], ["Pd", "1c", 0.5, 0.5, 0], ["Pd", "2e", 0, 0.5, 0.5], ["Pd", "2h", 0.5, 0.5, 0.3352], ["Pd", "4i", 0, 0.5, 0.1693], ["Au", "1a", 0, 0, 0]]}}, "values": {"formation_energy_eV_per_atom": -0.604, "energy_above_hull_meV_per_atom": 18, "cohesive_energy_eV_per_atom": 4.64, "band_gap_eV": 0.0, "states_at_fermi_level_per_eV_per_atom": 0.87, "unenhanced_sommerfeld_coefficient_mJ_per_K2_per_mol_of_atoms": 2.06, "density_g_per_cm3": 11.0, "volume_Å3_per_atom": 15.66, "magnetic_order": "none", "formation_energy_with_spin_orbit_eV_per_atom": -0.603, "band_gap_with_spin_orbit_eV": 0.0, "states_at_fermi_level_with_spin_orbit_per_eV_per_atom": 0.86, "dimensions_of_bonding": 3, "is_polar": false, "nearest_neighbours_Å": {"Sc–Pd": 2.78, "Pd–Au": 2.8, "Pd–Pd": 2.8}, "neighbours": {"Sc": "12 Pd (4 at 2.78, 4 at 2.80 and 4 at 2.83 Å) [cuboctahedron]", "Pd1": "4 Au at 2.80 Å and 8 Pd at 2.84 Å [cuboctahedron]", "Pd2": "8 Pd at 2.80 Å and 4 Sc at 2.83 Å [cuboctahedron]", "Pd3": "8 Pd (4 at 2.80 and 4 at 2.81 Å) and 4 Sc at 2.80 Å [cuboctahedron]", "Pd4": "2 Sc at 2.78 Å, 8 Pd (4 at 2.80, 2 at 2.81 and 2 at 2.84 Å) and 2 Au at 2.84 Å [cuboctahedron]", "Au": "12 Pd (4 at 2.80 and 8 at 2.84 Å) [cuboctahedron]"}, "shortest_distances_of_other_pairs_Å": {"Sc–Sc": 3.96, "Au–Au": 3.96, "Sc–Au": 3.98}, "lowest_mixture_of_other_formulas": [{"formula": "ScPd5", "space_group": "Cmmm", "share_of_atoms": 0.545, "formation_energy_eV_per_atom": -0.607, "structure_is_from": "OQMD"}, {"formula": "ScPd6Au2", "space_group": "P4_2/mnm", "share_of_atoms": 0.273, "formation_energy_eV_per_atom": -0.469, "structure_is_from": "Alexandria"}, {"formula": "Sc2Pd5Au", "space_group": "Pbam", "share_of_atoms": 0.182, "formation_energy_eV_per_atom": -0.895, "structure_is_from": "OQMD"}], "energy_above_that_mixture_meV_per_atom": 18}, "notes_on_the_results": {"notes": ["No lower state came from starting with parallel or opposed spins."]}, "run_times": {"relaxation_and_ground_state": ["The learned potential PET-MAD, first guess at the structure, which DFT may not use (12 atoms): 14 s on 4 vCPUs (Intel Xeon).", "r²SCAN single point, 18 runs (12 atoms): from 7 s (243 k-points, light settings) to 31 s (243 k-points, spin-polarised, light settings) on 4 vCPUs (AMD EPYC), summing to 5.0 min.", "r²SCAN single point, 4 runs (spin-polarised, light settings): from 10 s (12 atoms, 243 k-points) to 25 s (24 atoms, 100 k-points) on 16 vCPUs (AMD EPYC), summing to 68 s.", "r²SCAN relaxation, 2 runs (12 atoms): 8 s (196 k-points, 5 steps) and 12 s (486 k-points, 4 steps) on 16 vCPUs (AMD EPYC).", "r²SCAN single point with band energies (12 atoms, 256 k-points, bands at 126 k-points): 28 s on 16 vCPUs (Intel Xeon).", "r²SCAN single point with density of states (12 atoms, 128 k-points, 1,024-point k-mesh for the density of states): 10 s on 16 vCPUs (AMD EPYC).", "r²SCAN+SOC single point with density of states (12 atoms, 128 k-points, 1,024-point k-mesh for the density of states): 44 s on 16 vCPUs (AMD EPYC).", "Together these used 66 vCPU-minutes."]}}